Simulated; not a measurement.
{"molecule": "Ti(MeCp)Br3", "what": "The cross section and rate for the ionisation of tribromo(methylcyclopentadienyl)titanium by electrons, with its polarisability, in the gas", "formula": "C6H7Br3Ti", "ligands": {"MeCp": "methylcyclopentadienyl"}, "about": "Each species is calculated as one molecule in vacuum, in its lowest form found. Molecules are chosen to fill series, and some have never been made.", "series": ["The ions of TiBr3X, in the gas", "The ions of Ti(MeCp)X3, in the gas"], "method": {"structure": "The lowest form found of the neutral, a singlet, from starts that the learned potential OrbMol-v2 proposed. It was relaxed in ωB97X-D3(BJ), in PySCF.", "cross_section": "The binary-encounter-Bethe (BEB) model of Kim and Rudd (Phys. Rev. A 50, 3954), a formula with no fitted constant, on the binding and kinetic energies of Hartree–Fock orbitals from PySCF 2.15.1. Those are in def2-TZVP. The level with the largest share (97%) of the orbital that ωB97X-D3(BJ)'s ion lacks is moved to ωB97M-V's vertical ionisation energy, as is any that lies above that, and the others keep Hartree–Fock's energies, which are often too deep. The rates depend strongly on those levels, so they're rougher than the peak. It's the total over all the ions that a collision gives, but leaves out excitation followed by autoionisation. Orbitals of like energies are listed together. Atoms beyond Ne have that basis uncontracted, and SBKJC core potentials, after Huo and Kim (Chem. Phys. Lett. 319, 576). Ionisation from those cores is left out.", "on_G₀W₀'s_levels": "The same sum, on ωB97X-D3(BJ)'s orbitals in that basis, with their binding energies from PySCF's G₀W₀ (density-fitted, by analytic continuation), and with no level moved. Each estimates a band of the photoelectron spectrum, without spin–orbit coupling, though beyond about 20 eV a real band often breaks up into satellites. Levels that DFT puts deeper than 40 eV only keep DFT's energies, and are marked so. A level's make-up is Löwdin's, in the free atoms' orbitals.", "dipole_and_polarisability": "ωB97M-V without its VV10 term, in PySCF, with all electrons in x2c-TZVPPall and diffuse functions. The polarisability is the electronic part alone, from the dipole in small static fields."}, "checks_against_measurements": ["On 1 measured peak cross section of a transition metal's compound, BEB on Hartree–Fock's levels is off by 0.30 Å² (2.0%), but that is too few to judge. BEB on G₀W₀'s levels is off by 9.7%.", "The rates, and the cross sections away from the peak, aren't checked.", "On 23 measured first photoelectron bands of transition metals' compounds (mostly closed shells), G₀W₀ is off by a mean of 0.25 eV (2.6%) and at most 0.7 eV, which passes the limit of 5% that was set beforehand. Their deeper levels aren't checked.", "On 16 measured polarisabilities (of hydrides, halides, three metallocenes and OsO4), ωB97M-V is off by a mean of 0.31 Å³ (3.6%), which passes the limit of 6% that was set beforehand, as do its trends. It had no case like this one, so this counts as unchecked."], "vertical_ionisation_energy_eV": {"ωB97M-V": 9.25, "PBE0-D3(BJ)": 8.93, "r²SCAN-D4": 8.74, "B2GP-PLYP-D3(BJ)": 9.06}, "Hartree–Fock_orbitals_[binding_eV,kinetic_eV,electrons]": [[9.8, 28.9, 4, "moved to the ionisation energy"], [10.4, 19.0, 2], [11.6, 22.8, 4], [11.7, 20.5, 2], [12.0, 22.4, 4], [12.5, 27.9, 4], [12.8, 20.2, 2], [14.7, 34.3, 2], [15.3, 38.4, 2], [15.4, 26.7, 2], [16.0, 35.7, 2], [16.4, 34.4, 2], [16.7, 30.1, 2], [17.0, 24.5, 2], [19.7, 31.7, 2], [21.1, 33.2, 2], [21.6, 35.6, 2], [25.7, 38.9, 2], [27.2, 16.7, 2], [27.4, 14.1, 4], [27.8, 39.6, 2], [28.9, 38.8, 2], [33.6, 38.6, 2], [53.6, 66.5, 6], [84.0, 37.6, 2], [307.0, 435.9, 12]], "BEB_cross_section_Å²": {"10 eV": 0.255, "12 eV": 1.34, "15 eV": 4.96, "20 eV": 11.2, "30 eV": 19.5, "50 eV": 26.0, "70 eV": 27.1, "100 eV": 26.0, "200 eV": 20.2, "500 eV": 11.7, "1000 eV": 7.06}, "its_peak": {"eV": 70, "Å²": 27.1}, "BEB_rate_coefficient_for_Maxwellian_electrons_m³_per_s": {"kT = 2 eV": {"value": 8.3e-16, "with_the_methods'_highest_and_lowest_ionisation_energies": [8.3e-16, 9.9e-16]}, "kT = 3 eV": {"value": 6.5e-15, "with_the_methods'_highest_and_lowest_ionisation_energies": [6.5e-15, 7.2e-15]}, "kT = 5 eV": {"value": 4.1e-14, "with_the_methods'_highest_and_lowest_ionisation_energies": [4.1e-14, 4.3e-14]}, "kT = 10 eV": {"value": 2e-13, "with_the_methods'_highest_and_lowest_ionisation_energies": [2e-13, 2.1e-13]}}, "on_G₀W₀'s_levels": {"G₀W₀_levels_[binding_eV,kinetic_eV,electrons,make-up]": [[9.3, 28.3, 4, "61% Br 4p, 34% C 2p"], [9.8, 19.3, 2, "100% Br 4p"], [10.6, 25.5, 2, "61% Br 4p, 26% C 2p"], [10.9, 22.7, 4, "75% Br 4p"], [11.1, 26.2, 4, "61% Br 4p"], [11.4, 32.0, 4, "75% Br 4p"], [11.7, 20.7, 2, "85% Br 4p"], [13.4, 35.2, 2, "69% C 2p, 28% H 1s"], [13.8, 39.4, 2, "86% C 2p"], [14.1, 27.4, 2, "69% C 2p, 20% H 1s"], [14.4, 36.5, 2, "74% C 2p, 22% H 1s"], [14.7, 35.3, 2, "69% C 2p, 27% H 1s"], [15.3, 25.4, 2, "78% C 2p"], [15.3, 30.4, 2, "64% C 2p, 30% H 1s"], [17.7, 33.4, 2, "60% C 2p, 21% H 1s"], [18.7, 32.8, 2, "53% C 2p, 24% H 1s"], [19.1, 36.3, 2, "52% C 2p, 24% C 2s"], [22.3, 40.0, 2, "45% C 2s, 29% C 2p"], [23.3, 14.6, 4, "89% Br 4s"], [23.3, 17.2, 2, "84% Br 4s"], [23.5, 40.2, 2, "49% C 2s, 26% C 2p"], [24.7, 39.2, 2, "56% C 2s, 25% C 2p"], [28.1, 39.4, 2, "63% C 2s, 24% C 2p"], [46.0, 65.3, 6, "98% Ti 3p", "DFT's"], [71.3, 37.1, 2, "97% Ti 3s", "DFT's"], [280.8, 435.4, 12, "99% C 1s", "DFT's"]], "BEB_cross_section_Å²": {"10 eV": 0.278, "12 eV": 2.18, "15 eV": 6.62, "20 eV": 13.8, "30 eV": 23.2, "50 eV": 30.1, "70 eV": 31.0, "100 eV": 29.5, "200 eV": 22.7, "500 eV": 13.1, "1000 eV": 7.84}, "its_peak": {"eV": 66, "Å²": 31.0}, "BEB_rate_coefficient_for_Maxwellian_electrons_m³_per_s": {"kT = 2 eV": 1.1e-15, "kT = 3 eV": 8.5e-15, "kT = 5 eV": 5.1e-14, "kT = 10 eV": 2.4e-13}, "agreement": "Its first level, at 9.28 eV, is within 1% of ωB97M-V's vertical ionisation energy without its spin–orbit shift. Its peak is 14% above that on Hartree–Fock's levels, and its rate at kT = 3 eV is 31% above theirs."}, "in_ωB97M-V": {"dipole_moment_D": 4.94, "mean_polarisability_Å³": 24.6}, "atoms_in_ωB97X-D3(BJ)_Å": "Ti 0.000 0.000 0.000; C -1.304 1.642 1.003; C -1.619 0.399 1.618; C -2.938 -0.313 1.566; C -0.442 -0.048 2.281; C 0.589 0.891 2.052; C 0.054 1.940 1.258; H -1.984 2.232 0.391; H -2.797 -1.401 1.630; H -3.574 0.004 2.408; H -3.467 -0.086 0.629; H -0.344 -0.986 2.825; H 1.624 0.802 2.378; H 0.609 2.794 0.871; Br -1.381 0.375 -1.880; Br -0.004 -2.355 0.179; Br 2.165 0.498 -0.788", "run_times": ["ωB97X-D3(BJ) relaxations of a neutral species, with its vibrations, and its single points in four functionals and with spin–orbit coupling, and its ions at that structure, its Hartree–Fock orbitals and its dipole in small fields, in PySCF (17 atoms): 1,634 s on 16 vCPUs (Intel Xeon).", "ωB97X-D3(BJ) single points of a neutral and its cation, with the neutral's Hartree–Fock orbitals and G0W0 levels, in PySCF (17 atoms): 394 s on 16 vCPUs (AMD EPYC)."]}